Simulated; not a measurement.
{"subject": "Si₃Ge with S on 6.25% of the Ge sites (7.5×10²⁰ cm⁻³)", "series": ["Dopants on 6.25% of the Ge sites of Si₃Ge (7.5×10²⁰ cm⁻³)", "S on Ge in Si₃Ge"], "host": {"name": "Si₃Ge", "space_group": "P-4m2", "conventional_vectors_ang": {"a": [0.0, -3.886, 0.0], "b": [3.886, 0.0, 0.0], "c": [0.0, 0.0, 5.493]}, "about": "Its lattice was relaxed beforehand in our DFT code, with r²SCAN. It's an ordered model of an alloy whose real crystals are usually disordered.", "conduction_edge_at": "M", "valence_edge_at": "Γ"}, "cell": {"about": "One neutral dopant in a periodic cell with the undoped lattice, so the dopants form an ordered array, all of them substitutional, with no pairs, clusters or compensating defects. It doesn't show whether so much can be dissolved, or how much of it would be active in a real sample. In particular, one neutral dopant can't form a negative DX centre by taking another's electron.", "formula": "Ge15Si48S", "nearest_dopants_apart_ang": 11.0, "vectors_ang": [[0.0, 0.0, -10.985], [7.771, 7.771, 5.493], [7.771, -7.771, -5.493]]}, "structure": {"method": "r²SCAN in VASP 6.6.1 (our patched build), on a k-mesh of 3×3×3, through Γ, with our own optimiser. PBEsol first relaxed 6 starts with no symmetry in a cell of 64 atoms: the dopant on its site, with its neighbours moved out or in, with a bond broken in either of two ways, and shaken. r²SCAN then relaxed the lowest few there, each with the symmetry that it nearly had, and the best once more with no symmetry and a bond stretched. A form with less symmetry is taken only if it's lower by about 0.03 eV. In r²SCAN, a dopant whose valence differs from the replaced atom's began with a moment, and unless one is given lost it, or was lower without it. A hybrid's own relaxation, which wasn't run, might trap a carrier that this leaves free.", "known_error": "The search can miss a lower form for a dopant with two or more spare electrons. ", "site": "Ge site, beside 4 Si", "point_group": "-42m", "keeps_the_site's_symmetry": true, "dopant's_move_ang": 0.0, "bonds_ang": ["Si 2.465", "Si 2.465", "Si 2.465", "Si 2.465"], "the_replaced_atom's_bonds_ang": ["Si 2.396", "Si 2.396", "Si 2.396", "Si 2.396"], "atoms_near_the_dopant_ang": ["S 0.000 0.000 0.000", "Si 0.000 1.994 1.450", "Si 1.994 0.000 -1.450", "Si -1.994 0.000 -1.450", "Si 0.000 -1.994 1.450", "Ge 3.879 0.000 0.016", "Ge -3.879 0.000 0.016", "Ge 0.000 3.879 -0.016", "Ge 0.000 -3.879 -0.016", "Si 1.954 1.929 2.744", "Si -1.954 1.929 2.744", "Si -1.929 -1.954 -2.744", "Si 1.929 -1.954 -2.744", "Si 1.929 1.954 -2.744", "Si -1.929 1.954 -2.744", "Si -1.954 -1.929 2.744", "Si 1.954 -1.929 2.744"]}, "lattice_strain": {"method": "r²SCAN in VASP 6.6.1 (our patched build): the doped cell's stress, less the undoped cell's and corrected for the plane waves' cutoff and the forces left on its atoms, over the host's stiffness. This is the strain that would free the cell, to first order, averaged over the dopant's orientations. It includes the free carriers' own effect. The bands below are at the undoped lattice, and the gap's further change is the undoped host's under this strain, in r²SCAN.", "known_error": "Against measured lattices, for 17 dopants in Si, Ge, diamond, GaAs, GaSb and two oxides, the median error in the strain over the dopants' density was 0.25 Å³, or 9%, with every sign right, which passed our check. In those oxides, Nb's in SrTiO₃ was 1% too large, and Sn's in In₂O₃ 37% too small. It has no layered host. ", "mean_linear_strain_percent": -0.082, "by_axis_percent": {"across c": -0.165, "along c": 0.085}, "linear_strain_over_the_dopants'_density_ang3": -1.08, "gap's_further_change_eV": -0.019}, "bands": {"method": "Each method is a self-consistent run in VASP 6.6.1 (our patched build) on the structure above, with a Gaussian smearing of 0.08 eV and no spin–orbit coupling. Our own script unfolds its orbitals by projecting them on the host's Bloch states. A doped cell's band edge is where most of the weight of the host's edge state has gone, so the dopant's own states may lie in the gap beyond it. Where the dopant splits degenerate states, an edge or valley is the mean of those that fold onto one k-point of the cell. Changes are from the same cell with no dopant, and an edge's own shift is against the mean potential at the cores of the host's atoms beyond the dopant's neighbours. A share on an atom is that of the weight within all the atoms' spheres. Carriers count as free where over half of their orbital (or 35%, if that gives a whole number of them) lies on the host's few states nearest the edge, or nearly all on its nearest dozen, and the edge itself holds some. Two filled orbitals that share one such state evenly count as one. The plane waves reach 330 eV, with the PAW files Ge_GW, S_GW and Si_GW. Levels are from the doped cell's valence edge, and their ranges are over the k-points that were run. The dopant's own are the states with over a quarter of their weight on it, within the energies that were looked at. For these levels, an edge that isn't well defined is taken as the undoped cell's, aligned by the potential at the cores, or, in a cell with no free carriers or partly filled band, as its lowest empty level, if that is higher.", "known_error": "Which of a dopant's carriers are bound, and its own levels, weren't checked against measurements, and one dopant in a cell can't be a mixture of charge states. Mo on 6.25% of In₂O₃'s In sites has no free electrons here in HSE06, though measured Mo-doped films have 2 to 5×10²⁰ cm⁻³. In our tests on F in ZnO and Al in Si, a cutoff of 620 eV with finer grids moved the meta-GGAs' change of gap, Fermi level and mass by at most 1%. For Al in 54 atoms of Si, a finer k-mesh moved HSE06's by 3%, 1% and under 1%. The array's shape matters. For 147 dopants in two shapes of cell, scaled to one concentration, r²SCAN's change of gap differed by a median of 0.012 eV (28% of it), and for one in ten by over 0.04 eV, or more than its own size.", "HSE06, a screened hybrid": {"k_mesh": "2×2×2, shifted off Γ", "spin": "It was run without spin.", "outcome": "The dopant mixes so strongly with the host's conduction band that its electrons are neither clearly free nor clearly bound, so they are given no number, Fermi level or mass.", "undoped_gap_eV": 0.908, "conduction_edge": {"note": "It isn't well defined, since the dopant spreads its weight over levels that lie well apart.", "split_between": [{"shift_eV": -0.42, "weight_percent": 66}, {"shift_eV": 0.205, "weight_percent": 22}]}, "valence_edge": {"shift_eV": -0.104, "weight_kept_percent": 96, "on_the_dopant_percent": 1.6}, "gap_between_the_cell's_filled_and_empty_bands_at_the_k_points_run_eV": -0.055, "next_valleys": [{"band": "conduction", "at": "0.33 of the way from Γ to Z", "from_the_edge_when_undoped_eV": 0.179, "change_eV": null}], "impurity_bands_in_the_gap": [{"range_at_its_few_k_points_eV": [0.59, 1.17], "on_the_dopant_percent": 13, "on_its_neighbours_percent": 34, "can_hold_electrons": 2}], "energies_looked_at_eV": [-1.1, 2.7], "notes": ["The cell's own gap is negative, as its filled and empty bands overlap.", "Its k-mesh is too coarse to give a wide band's mean level or filling, and may part one such band into several entries."]}, "r²SCAN, a meta-GGA": {"k_mesh": "6×6×6, shifted off Γ", "spin": "It was run without spin.", "outcome": "The dopant mixes so strongly with the host's conduction band that its electrons are neither clearly free nor clearly bound, so they are given no number, Fermi level or mass.", "undoped_gap_eV": 0.553, "conduction_edge": {"note": "It isn't well defined, since the dopant spreads its weight over levels that lie well apart.", "split_between": [{"shift_eV": -0.302, "weight_percent": 71}, {"shift_eV": 0.218, "weight_percent": 19}]}, "valence_edge": {"shift_eV": -0.108, "weight_kept_percent": 95, "on_the_dopant_percent": 1.8}, "gap_between_the_cell's_filled_and_empty_bands_at_the_k_points_run_eV": -0.15, "next_valleys": [{"band": "conduction", "at": "0.33 of the way from Γ to Z", "from_the_edge_when_undoped_eV": 0.189, "change_eV": null}], "notes": ["The cell's own gap is negative, as its filled and empty bands overlap."]}, "TASK, a meta-GGA made for band gaps": {"k_mesh": "6×6×6, shifted off Γ", "spin": "It was run without spin.", "outcome": "The dopant mixes so strongly with the host's conduction band that its electrons are neither clearly free nor clearly bound, so they are given no number, Fermi level or mass.", "undoped_gap_eV": 0.757, "conduction_edge": {"note": "It isn't well defined, since the dopant spreads its weight over levels that lie well apart.", "split_between": [{"shift_eV": -0.355, "weight_percent": 73}, {"shift_eV": 0.264, "weight_percent": 18}]}, "valence_edge": {"shift_eV": -0.118, "weight_kept_percent": 95, "on_the_dopant_percent": 1.8}, "gap_between_the_cell's_filled_and_empty_bands_at_the_k_points_run_eV": -0.127, "next_valleys": [{"band": "conduction", "at": "0.33 of the way from Γ to Z", "from_the_edge_when_undoped_eV": 0.254, "change_eV": null}], "notes": ["The cell's own gap is negative, as its filled and empty bands overlap."]}, "LAK, a meta-GGA made for gaps and bonding": {"k_mesh": "6×6×6, shifted off Γ", "spin": "It was run without spin.", "outcome": "The dopant mixes so strongly with the host's conduction band that its electrons are neither clearly free nor clearly bound, so they are given no number, Fermi level or mass.", "undoped_gap_eV": 0.929, "conduction_edge": {"note": "It isn't well defined, since the dopant spreads its weight over levels that lie well apart.", "split_between": [{"shift_eV": -0.351, "weight_percent": 65}, {"shift_eV": 0.207, "weight_percent": 24}]}, "valence_edge": {"shift_eV": -0.104, "weight_kept_percent": 95, "on_the_dopant_percent": 1.6}, "gap_between_the_cell's_filled_and_empty_bands_at_the_k_points_run_eV": -0.083, "next_valleys": [{"band": "conduction", "at": "0.33 of the way from Γ to Z", "from_the_edge_when_undoped_eV": 0.156, "change_eV": null}], "notes": ["The cell's own gap is negative, as its filled and empty bands overlap."]}}, "run_times": ["PBEsol relaxation of a doped cell in VASP, 6 runs (64 atoms): 192 to 582 s each on 8 vCPUs (AMD EPYC, Intel Xeon).", "r²SCAN relaxation of a doped cell in VASP, 2 runs (64 atoms): 433 to 695 s each on 16 vCPUs (AMD EPYC, Intel Xeon).", "r²SCAN relaxation of a doped cell in VASP, 2 runs (64 atoms): 856 to 2,052 s each on 32 vCPUs (AMD EPYC, Intel Xeon).", "r²SCAN bands of the doped cell in VASP (64 atoms): 584 s on 32 vCPUs (Intel Xeon).", "r²SCAN stress of the doped cell in VASP (64 atoms): 1,018 s on 32 vCPUs (AMD EPYC).", "r²SCAN stress of the undoped cell in VASP (64 atoms): 1,461 s on 32 vCPUs (AMD EPYC).", "r²SCAN bands of the undoped cell in VASP (64 atoms): 758 s on 32 vCPUs (Intel Xeon).", "r²SCAN bands of the undoped cell with carriers in a uniform background in VASP (64 atoms): 634 s on 32 vCPUs (AMD EPYC).", "TASK bands of the doped cell in VASP (64 atoms): 592 s on 32 vCPUs (Intel Xeon).", "TASK bands of the undoped cell in VASP (64 atoms): 634 s on 32 vCPUs (AMD EPYC).", "TASK bands of the undoped cell with carriers in a uniform background in VASP (64 atoms): 833 s on 32 vCPUs (AMD EPYC).", "LAK bands of the doped cell in VASP (64 atoms): 454 s on 32 vCPUs (AMD EPYC).", "LAK bands of the undoped cell in VASP (64 atoms): 588 s on 32 vCPUs (Intel Xeon).", "LAK bands of the undoped cell with carriers in a uniform background in VASP (64 atoms): 656 s on 32 vCPUs (AMD EPYC).", "HSE06 bands of the doped cell in VASP (64 atoms): 2,044 s on 32 vCPUs (AMD EPYC).", "HSE06 bands of the undoped cell in VASP (64 atoms): 1,967 s on 32 vCPUs (AMD EPYC).", "HSE06 bands of the undoped cell with carriers in a uniform background in VASP (64 atoms): 1,693 s on 32 vCPUs (Intel Xeon)."]}